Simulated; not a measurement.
{"formula": "PbNpO2(TeO3)2", "space_group": "C2/m", "property": "magnetic ground state among collinear orders", "method": {"name": "r²SCAN+rVV10", "program": "dft", "known_error": "On compounds of Ce, Yb and the actinides in our tests, it told rightly whether a magnet has a net moment or is an antiferromagnet in 29 of 41, and gave moments to 30 of 43 that have no magnetic order."}, "notes": ["The moments are spins alone, and a site's is that within a sphere whose radius is about 0.4 of its atom's shortest bond.", "A label such as O2 counts that element's sites, in the structure's order.", "The values with spin–orbit coupling rest on a further run, with no atom moved and the spins started along c. All the others leave it out. A small change in an actinide's spin doesn't show that the coupling matters little.", "A partly filled 5f shell has several states in r²SCAN, and a calculation can end in one that is up to 0.1 eV per atom above the lowest, with another gap and another ranking of the magnetic orders.", "The moments on neptunium are the spins alone, without the orbital moment, which opposes the spin and is usually as large or larger. The real moments on neptunium, and their order, may be quite different, or they may vanish.", "r²SCAN puts the filled 5f levels of neptunium too high and the empty ones too low, so the real gap may be much wider than r²SCAN's, as it was by 1.5 to 2 eV in our tests of three dioxides.", "With spin–orbit coupling a gap in r²SCAN+rVV10 is usually too narrow, so it needn't be nearer the real one than the gap without."], "caution": "Some of these results are doubtful; see the notes after them.", "values": {"magnetic_order": "antiferromagnetic", "kind_of_order_is_decided_in_this_method": false, "net_moment_μB_per_formula_unit": 0.0, "site_moments_μB": {"Np": [0.82, -0.82], "O2": [0.03, -0.03]}, "with_spin_orbit": {"sizes_of_spin_moments_μB": {"Np": 0.77}}, "without_it_on_the_same_k_points": {"sizes_of_spin_moments_μB": {"Np": 0.82}}, "list_of_orders": [{"order": "the ground state's order (spins opposed in none of the Np–Np pairs at 5.44 Å, none at 5.74 Å and all at 7.16 Å)", "energy_meV_per_magnetic_atom": -0.4}, {"order": "spins opposed in all of the Np–Np pairs at 5.44 Å, none at 5.74 Å and all at 7.16 Å", "energy_meV_per_magnetic_atom": -0.3}, {"order": "spins opposed in none of the Np–Np pairs at 5.44 Å, all at 5.74 Å and half at 7.16 Å", "energy_meV_per_magnetic_atom": -0.3}, {"order": "spins opposed in all of the Np–Np pairs at 5.44 Å, all at 5.74 Å and half at 7.16 Å", "energy_meV_per_magnetic_atom": -0.3}, {"order": "parallel spins", "energy_meV_per_magnetic_atom": 0}]}, "structure": {"cell": {"a": 13.11, "b": 5.739, "c": 5.438, "beta": 111.16}, "sites": [["Pb", "2a", 0, 0, 0], ["Np", "2d", 0, 0.5, 0.5], ["Te", "4i", 0.2138, 0, 0.7217], ["O", "4i", 0.1814, 0, 0.3628], ["O", "4i", 0.4322, 0, 0.7341], ["O", "8j", 0.1122, 0.2291, 0.7487]], "relaxed_in": "r²SCAN+rVV10", "starting_structure": "a calculated one from the Alexandria database"}, "ground_state": {"method": "r²SCAN+rVV10", "program": "dft", "energy_above_hull_meV_per_atom": 39}, "notes_on_the_results": {"notes": ["By their coarse meshes of k-points, the list's energies can be several meV off.", "The lowest orders that were compared lie within 1 meV per magnetic atom of each other, so in this method the crystal would order only below about 10 K, if at all, unless other pairs of spins couple more strongly.", "The magnetic order is undecided, since the lowest states are too close to rank with confidence. One of them has a net moment of 1.0 μB per formula unit, and the values are for another. Spins are parallel out to 5.74 Å, and opposed in all of the Np–Np pairs at 7.16 Å and in all at 7.42 Å. The spins form alternating (100) layers, 6.1 Å apart.", "This is the lowest state found from seven collinear starts. The list's distances and energies, per Np, are from rougher runs with fewer k-points, on the structure relaxed from parallel spins. With the full k-points, and relaxed only where that promised a gain, this state lies 0.4 meV per Np below parallel spins. Relaxing this order promised next to no gain, so its structure is the one to which the parallel start relaxed. In the rougher runs, an opposed order at −0.3 meV per Np has a gap in r²SCAN+rVV10 that is 0.13 eV wider than parallel spins'. The list leaves out further states, from 0.0 up."]}}